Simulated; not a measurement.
{"formula": "Rb2Pu(PO4)2", "space_group": "P-3", "property": "effective masses", "method": {"name": "r²SCAN without spin–orbit coupling or phonons, as the bare bands' conductivity masses, averaged over each edge's carriers at 300 K", "program": "The DFT code and BoltzTraP2 26.3.1"}, "notes": ["A carrier's mass is the harmonic mean over directions.", "The distance to the next band is the least at one k-point, among the states within 0.1 eV of the edge.", "A density-of-states mass is that of one band with both spins which would hold as many carriers.", "The moments are held in their order, which a real crystal may have lost at 300 K. Another order, even of nearly the same energy, can halve or double a heavy mass.", "Values are capped at 50 mₑ. A heavier mass is only rough, and the interpolation's noise can make it far too light.", "In reality an actinide's 5f bands are much changed by spin–orbit coupling and by correlation, which are left out, so the figures for any edge that is made of them are only a rough guide.", "Coordinates of k are in the reciprocal axes of the conventional cell.", "The remaining notes are on the crystal's structure and ground state.", "A partly filled 5f shell has several states in r²SCAN, and a calculation can end in one that is up to 0.1 eV per atom above the lowest, with another gap and another ranking of the magnetic orders.", "r²SCAN puts the filled 5f levels of plutonium too high and the empty ones too low, so the real gap may be much wider than r²SCAN's, as it was by 1.5 to 2 eV in our tests of three dioxides.", "r²SCAN can choose the wrong magnetic order, or give one to a crystal that really has none."], "caution": "Some of these results are doubtful; see the notes after them.", "structure": {"cell": {"a": 5.267, "c": 9.676}, "sites": [["Rb", "2d", "1/3", "2/3", 0.3565], ["Pu", "1a", 0, 0, 0], ["P", "2d", "1/3", "2/3", 0.8043], ["O", "2d", "1/3", "2/3", 0.6478], ["O", "6g", 0.0807, 0.3722, 0.8606]], "relaxed_in": "r²SCAN", "starting_structure": "a guess, made by putting other elements into another crystal's structure, and relaxing or resizing it with learned potentials"}, "values": {"electron_mass_mₑ": "over 50", "electron_masses_by_direction_mₑ": {"in the ab plane": "over 50", "along c": "over 50"}, "electron_density_of_states_mass_mₑ": 24, "effective_density_of_conduction_states_at_300_K_per_cm3": 2.9e+21, "conduction_bottom_at": "A", "distance_to_the_next_conduction_band_of_its_spin_eV": 0.36, "distance_to_the_conduction_bottom_of_the_other_spin_eV": 0.99, "hole_mass_mₑ": 23, "hole_masses_by_direction_mₑ": {"in the ab plane": 17, "along c": "over 50"}, "hole_density_of_states_mass_mₑ": 12, "effective_density_of_valence_states_at_300_K_per_cm3": 1.1e+21, "valence_top_at": "near k = (0.33, 0.33, 0.16)", "distance_to_the_next_valence_band_of_its_spin_eV": 0.09, "distance_to_the_valence_top_of_the_other_spin_eV": 0.86}, "ground_state": {"method": "r²SCAN", "program": "dft", "energy_above_hull_meV_per_atom": 0, "magnetic_order": "ferromagnetic", "kind_of_order_is_decided_in_this_method": false}, "notes_on_the_results": {"notes": ["Electrons, whose edge lies at A: 650 mₑ in the ab plane and 610 along c, with a harmonic mean of 640. Their density-of-states mass, that of one band with both spins which would hold as many carriers as all their valleys do, is 23.7 mₑ. At the edge's own wavevector, the next band of its spin lies 0.46 eV higher. Among the states within 0.1 eV of the edge, that vertical distance falls to about 0.36 eV. The other spin's edge lies about 0.99 eV higher.", "Holes, whose edge lies at a point near k = (0.33, 0.33, 0.16): 16.7 mₑ in the ab plane and 120 along c, with a harmonic mean of 23.4. Their density-of-states mass, that of one band with both spins which would hold as many carriers as all their valleys do, is 12.5 mₑ. At the edge's own wavevector, the next band of its spin lies 0.27 eV lower. Among the states within 0.1 eV of the edge, that vertical distance falls to about 0.09 eV. The other spin's edge lies about 0.86 eV lower.", "HSE06 puts the valence top at L, so the holes' masses may differ from these.", "The gap of these bands, 1.40 eV, is well under HSE06's, 3.29, so their edges may be other states than the real ones, or have other shapes.", "The remaining notes are on the crystal's structure and ground state.", "The ground state's moments on plutonium are the spins alone, without the orbital moments that spin–orbit coupling brings. The real moments on plutonium, and their order, may be quite different, or they may vanish.", "The magnetic order is undecided, since the lowest states are too close to rank with confidence."], "on_the_method": {"known_error": "We have no test on magnets or on bands as narrow as its electrons' and holes', whose masses depend strongly on the functional, and whose real carriers often hop as small polarons."}}, "run_times": {"this_property": ["r²SCAN single point with band energies, 5 runs (13 atoms, 196 k-points, spin-polarised): from 15 s (bands at 1 k-point) to 33 s (bands at 320 k-points) on 16 vCPUs, summing to 2.1 min.", "BoltzTraP2, band interpolation and Boltzmann transport (13 atoms, 6 bands, 52 irreducible k-points): 5 s on 4 vCPUs (AMD EPYC).", "Together these used 34 vCPU-minutes."]}}